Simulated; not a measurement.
{"formula": "FeVF6", "space_group": "R-3", "property": "lattice thermal conductivity", "of": {"temperature_K": 300}, "method": {"name": "the phonons' Boltzmann equation with three-phonon, four-phonon and isotope scattering but none by spins, and wave-like tunnelling between branches, on forces from r²SCAN+U", "program": "The DFT code, phono3py 4.13 and FourPhonon 1.3, with our own scripts for the force constants", "known_error": "In our test of r²SCAN near 300 K on 44 crystals that are bonded in three dimensions, it lay typically 13% above single crystals' measured values and 50% above polycrystals', and one in ten was off by a factor of 2. None of those was a metal or a magnet, or held hydrogen."}, "notes": ["The crystal is taken as perfectly ordered, and any mixing of its elements on one kind of site, as in a solid solution, would usually lower the conductivity, and greatly if their masses differ widely.", "The conductivity is a mean over directions, for the perfect lattice as it is at 0 K, whether or not that survives to this temperature.", "The force constants were fitted to the forces in 170 randomly displaced supercells, with Born charges found by perturbation theory with PBEsol+U, on the crystal as relaxed in that, with a U of 3.5 eV on Fe and 2.4 eV on V.", "The forces are those of the ferrimagnetic state that was calculated, at 0 K. Heat that the spins carry is left out, and so is their scattering of phonons. That scattering would lower the lattice's part, above all where the spins are disordered. In our test at 300 K, MnF₂, MnO and MnTe, and NiO and Fe₂O₃ with a U, came out at 0.7 to 1.4 times their measured conductivities, but Cr₂O₃ at 3.4 times.", "The strongest bonds set the cubic forces' share, which says little of a loosely held atom.", "The carriers' medians are weighted by the heat that each mode carries, and that of the free path needn't be the product of the other two. These medians follow whichever modes still carry the heat, so more scattering can raise them.", "Branches are counted from the lowest at each wavevector.", "The phonons' mesh has 1,089 wavevectors, and a listed mode's share of the heat is that of all its equivalent wavevectors together. The modes nearest Γ also stand for the longer waves that the mesh misses, so their shares, and those of the lowest frequencies, depend on the mesh.", "Tunnelling between branches is in the conductivity, and is left out of the shares of the heat and of the medians.", "The heat capacity and the diffusivity too are the vibrations' alone.", "Wavevectors q are in the reciprocal axes of the conventional cell.", "The remaining notes are on the crystal's structure and ground state.", "In our tests on five chlorides and bromides, the gap in r²SCAN with a U was up to 1.5 eV too narrow. We have tested no fluoride, whose gap may be several eV too narrow.", "r²SCAN+U can choose the wrong magnetic order, or give one to a crystal that really has none."], "structure": {"cell": {"a": 5.078, "c": 13.459}, "sites": [["Fe", "3a", 0, 0, 0], ["V", "3b", 0, 0, 0.5], ["F", "18f", -0.0014, 0.3834, 0.75]], "relaxed_in": "r²SCAN+U (U = 2.5 eV on Fe and 1 eV on V)", "starting_structure": "a calculated one from the Alexandria database"}, "values": {"conductivity_W_per_m_K": 7.6, "conductivity_by_axis_W_per_m_K": {"a": 6.5, "b": 6.5, "c": 9.6}, "isotopically_pure_conductivity_W_per_m_K": 7.6, "conductivity_in_100_nm_grains_W_per_m_K": 6.0, "conductivity_by_axis_within_one_100_nm_grain_W_per_m_K": {"a": 5.3, "b": 5.3, "c": 7.2}, "frequency_below_which_heat_is_carried_in_100_nm_grains_cm-1": {"50%": 93, "90%": 307}, "percent_of_heat_by_the_lowest_three_branches_in_100_nm_grains": 70, "lattice_thermal_diffusivity_mm2_per_s": 2.8, "isochoric_heat_capacity_MJ_per_m3_K": 2.75, "heat_carriers": {"median_free_path_nm": 15, "median_speed_km_per_s": 3.2, "median_lifetime_ps": 4.7, "percent_of_heat_capacity_that_carries_half_the_heat": 2.7}, "frequency_below_which_heat_is_carried_cm-1": {"50%": 80, "90%": 268}, "percent_of_heat_by_frequency_cm-1": {"0 to 50": 28, "50 to 100": 37, "100 to 150": 13, "150 to 200": 7, "200 to 250": 4, "250 to 300": 3, "300 to 350": 3, "over 350": 5}, "percent_of_heat_by_branch": {"1": 32, "2": 29, "3": 16, "4": 1, "5": 2, "6": 2, "7 to 24": 19}, "modes_that_carry_the_most_heat": [{"branch": 2, "at": "q = (1/11, 0, 0)", "equivalent_wavevectors": 6, "frequency_cm-1": 24, "speed_km_per_s": 4.1, "lifetime_ps": 46, "percent_of_heat": 4.0}, {"branch": 1, "at": "q = (1/11, 0, 0)", "equivalent_wavevectors": 6, "frequency_cm-1": 21, "speed_km_per_s": 4.1, "lifetime_ps": 40, "percent_of_heat": 3.5}, {"branch": 2, "at": "q = (0, 1/11, 1/3)", "equivalent_wavevectors": 6, "frequency_cm-1": 32, "speed_km_per_s": 4.0, "lifetime_ps": 38, "percent_of_heat": 3.2}, {"branch": 3, "at": "q = (1/11, 0, 0)", "equivalent_wavevectors": 6, "frequency_cm-1": 34, "speed_km_per_s": 5.7, "lifetime_ps": 17, "percent_of_heat": 2.8}, {"branch": 3, "at": "q = (0, 0, 1/3)", "equivalent_wavevectors": 2, "frequency_cm-1": 45, "speed_km_per_s": 5.3, "lifetime_ps": 25, "percent_of_heat": 1.8}, {"branch": 1, "at": "q = (0, 1/11, 1/3)", "equivalent_wavevectors": 6, "frequency_cm-1": 27, "speed_km_per_s": 2.9, "lifetime_ps": 26, "percent_of_heat": 1.2}, {"branch": 1, "at": "q = (1/11, 0, 1/3)", "equivalent_wavevectors": 6, "frequency_cm-1": 25, "speed_km_per_s": 2.4, "lifetime_ps": 36, "percent_of_heat": 1.1}, {"branch": 3, "at": "q = (1/11, 0, 1/3)", "equivalent_wavevectors": 6, "frequency_cm-1": 55, "speed_km_per_s": 4.8, "lifetime_ps": 8.9, "percent_of_heat": 1.1}], "heat_capacity_weighted_anharmonic_linewidth_percent_of_frequency": 2.5, "cubic_forces_at_classical_thermal_displacements_percent_of_harmonic": 20, "four_phonon_percent_of_heat_carrying_phonons_scattering": 9, "tunnelling_percent_of_conductivity": 7}, "ground_state": {"method": "r²SCAN+U", "program": "dft", "energy_above_hull_meV_per_atom": 1, "magnetic_order": "ferrimagnetic"}, "notes_on_the_results": {"notes": ["The conductivity would be 10% higher without four-phonon scattering, and 1% lower in the relaxation-time approximation.", "Our own correction for the longest sound waves, which phono3py's mesh samples poorly, gives 8% of the conductivity.", "The grains' walls are taken to scatter every phonon. The conductivity in grains includes 0.50 W/(m K) of tunnelling, which was calculated again with the walls' scattering added to the modes' widths. The values by axis within one grain include tunnelling.", "Tunnelling isn't calculated again for the mean values without four-phonon scattering and with one isotope of each element, but is held at 0.50 W/(m K).", "By the fitted force constants, the lowest optical mode at Γ is 126 cm⁻¹, with 100% of its kinetic energy on F; and the lowest mode of the waves that double the cell, at q = (0, 1/2, 1), is 72 cm⁻¹, with 43% of its kinetic energy on F, 31% on Fe and 27% on V. A mode can be low because its atoms are heavy, so these shares needn't show which atom is held most loosely.", "A separate calculation of its harmonic spectrum, by frozen waves, found no imaginary mode at its own wavevectors."]}, "run_times": {"this_property": ["Drawing of randomly displaced supercells: 1 s on 4 vCPUs (AMD EPYC).", "r²SCAN+U single point, 158 runs (spin-polarised): from 11 s (32 atoms, 12 k-points) to 2.0 min (40 atoms, 50 k-points) on 16 vCPUs, summing to 89 min.", "r²SCAN+U single point, 16 runs (24 atoms, 18 k-points, spin-polarised): 43 s to 2.5 min each on 4 vCPUs (AMD EPYC), summing to 17 min.", "PBEsol+U single point, 6 runs (8 atoms, spin-polarised): from 6 s (4×4×4 k-mesh, light settings) to 17 s (432 k-points) on 4 vCPUs (AMD EPYC), summing to 60 s.", "PBEsol+U search for the lowest filling of the orbitals, 2 runs (8 atoms, 3×3×3 k-mesh, spin-polarised, light settings): 2 to 16 s each on 4 vCPUs (AMD EPYC).", "PBEsol+U relaxation (8 atoms, 6×6×6 k-mesh, spin-polarised, 6 steps): 11 s on 16 vCPUs (AMD EPYC).", "PBEsol+U single point with band energies (8 atoms, 432 k-points, bands at 249 k-points, spin-polarised): 10 s on 16 vCPUs (AMD EPYC).", "PBEsol+U single point with band energies (8 atoms, 432 k-points, bands at 67 k-points, spin-polarised): 19 s on 4 vCPUs (AMD EPYC).", "PBEsol+U DFPT permittivity and Born charges with their ground state (8 atoms, 6×6×6 k-mesh, further k-points of its own for the field's response, spin-polarised): 27 s on 16 vCPUs (AMD EPYC).", "phono3py and FourPhonon, phonon Boltzmann transport with three-phonon scattering and randomly sampled four-phonon processes, after a fit of force constants to given forces (8 atoms, 1,089 three-phonon q-points): 3.4 min on 16 vCPUs (AMD EPYC).", "Together these used 26 vCPU-hours."]}}